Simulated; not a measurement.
{"formula": "Y3Ga3Si", "space_group": "Imm2", "property": "magnetic moments under pressure", "method": {"name": "r²SCAN, from cells of slightly less and more volume with the shape and atoms relaxed, at 0 K", "program": "dft", "known_error": "In our tests of r²SCAN on three strongly magnetic metals, the net moment's fall with pressure was within 12% of the measured one in two of them, but three times too small in YFe₂, and in 29 crystals whose d ln m/d ln V was 1 or more, another meta-GGA found no magnetic order in half, and typically differed by a factor of two in the rest."}, "caution": "The crystal's structure or ground state is in some doubt; see the notes after the results.", "structure": {"cell": {"a": 4.044, "b": 4.23, "c": 18.057}, "sites": [["Y", "2a", 0, 0, 0], ["Y", "2a", 0, 0, 0.3692], ["Y", "2b", 0, 0.5, 0.6819], ["Ga", "2a", 0, 0, 0.5396], ["Ga", "2a", 0, 0, 0.8285], ["Ga", "2b", 0, 0.5, 0.25], ["Si", "2b", 0, 0.5, 0.1181]], "relaxed_in": "r²SCAN", "starting_structure": "a calculated one from the Alexandria database"}, "values": {"log_moment_slope_with_log_volume": -1.27, "hydrostatic_bulk_modulus_GPa": 78.8}, "ground_state": {"method": "r²SCAN", "program": "dft", "energy_above_hull_meV_per_atom": 33, "magnetic_order": "ferromagnetic", "kind_of_order_is_decided_in_this_method": false}, "notes_on_the_results": {"notes": ["With 2% less and more volume (steps of 0.02 in ln V), and the shape and atoms relaxed, in the same magnetic order, the pressure changes by +1.64 and −1.51 GPa, which is a bulk modulus of 78.8 GPa. Each 1% of volume changes a by 0.28%, b by 0.45% and c by 0.27%.", "The integral of the spin density's size, which is 0.12 μB per atom, changes by +2.48% when squeezed and by −2.58% when stretched, so d ln m/d ln V is −1.27. The net moment changes by +0.018 and −0.019 μB per formula unit.", "The remaining notes are on the crystal's structure and ground state.", "The magnetic order is undecided, since a rougher run with opposed spins, which are slight within the atomic spheres, ended near or below parallel spins and wasn't followed up. DFT often gives a metal weak moments that the real one lacks, so this one's may not be real."]}, "run_times": {"this_property": ["r²SCAN relaxation in a fixed cell, 6 runs (7 atoms, 576 k-points, spin-polarised): from 21 s (1 step) to 51 s (4 steps) on 16 vCPUs (AMD EPYC), summing to 4.2 min."]}}